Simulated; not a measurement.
{"formula": "Ag4Au4Sn", "space_group": "I4/mmm", "property": "Bader charges", "method": {"name": "r²SCAN, with Bader's analysis of the density", "program": "our DFT code", "known_error": "In our tests on over 100 crystals, our DFT code's and VASP's mean charges of an element differed by 0.01 e in the median, and by about 0.3 e at most, in perchlorates, where our DFT code's match a calculation with all the electrons."}, "notes": ["A Bader charge is not an oxidation state: in a salt it's usually smaller, and in an alloy it also counts how the atoms share the space.", "Our own script averages the atoms' charges, and gives any maximum of the density on a bond between two like atoms of a non-metal or metalloid to those atoms.", "Electrons between the atoms, as in an electride, count as an atom's unless the density has a maximum there.", "The values leave out spin–orbit coupling."], "values": {"mean_charges_e": {"Ag": 0.13, "Au": -0.27, "Sn": 0.57}, "mean_basin_volumes_Å3": {"Ag": 16.5, "Au": 19.4, "Sn": 18.4}}, "structure": {"cell": {"a": 8.686, "c": 4.294}, "sites": [["Ag", "8h", 0.3313, 0.3313, 0], ["Au", "8i", 0.3336, 0, 0], ["Sn", "2a", 0, 0, 0]], "relaxed_in": "r²SCAN", "starting_structure": "a calculated one from the Alexandria database"}, "ground_state": {"method": "r²SCAN", "program": "our DFT code", "energy_above_hull_meV_per_atom": 47, "magnetic_order": "none"}, "notes_on_the_results": {"notes": ["The remaining notes are on the crystal's structure and ground state.", "Another structure of this formula, one from Alexandria in space group I4/mmm too but with its atoms arranged differently, lies 8 meV per atom below the crystal."]}, "run_times": {"this_property": ["Our DFT code, r²SCAN single point with Bader charges (9 atoms, 648 k-points): 39 s on 4 vCPUs (Intel Xeon)."]}}